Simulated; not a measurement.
{"formula": "AcMgTlH", "space_group": "P4/nmm", "property": "electric field gradients and quadrupole couplings", "method": {"name": "r²SCAN", "program": "dft", "known_error": "In our tests on 74 crystals, 83 quadrupole couplings of various elements lay typically 10% from the measured ones, and within 25% four times in five, though small ones can be far off."}, "notes": ["The gradients are for atoms at rest. Vzz is the tensor's principal value of largest size. A coupling is the size of eQVzz/h, for the isotope's tabulated quadrupole moment Q (Stone, IAEA, INDC(NDS)-0833, 2021).", "Spin–orbit coupling is left out, which can move the gradients at and beside Tl. In our tests it moved some heavy elements' by next to nothing, and Bi's in Bi₂Se₃ by over half.", "We haven't compared a gradient at Ac and Tl with measurement, so the known error doesn't cover it.", "Our tests had no ²H."], "caution": "Some of these results are doubtful; see the notes after them.", "structure": {"origin_choice": 2, "cell": {"a": 4.621, "c": 8.706}, "sites": [["Ac", "2c", 0.25, 0.25, 0.3585], ["Mg", "2a", 0.75, 0.25, 0], ["Tl", "2c", 0.25, 0.25, 0.7892], ["H", "2b", 0.75, 0.25, 0.5]], "relaxed_in": "r²SCAN", "starting_structure": "a calculated one from the Alexandria database"}, "values": {"sites": {"Ac": {"Vzz_1e21_V_per_m2": 8.0, "asymmetry": 0.0}, "Mg": {"Vzz_1e21_V_per_m2": -0.38, "asymmetry": 0.0, "Vzz_axis": "along c", "isotope": "25Mg", "quadrupole_coupling_size_MHz": 1.83, "highest_NQR_line_MHz": 0.549}, "Tl": {"Vzz_1e21_V_per_m2": 8.61, "asymmetry": 0.0}, "H": {"Vzz_1e21_V_per_m2": -0.14, "asymmetry": 0.0, "isotope": "2H", "quadrupole_coupling_size_MHz": 0.0099, "highest_NQR_line_MHz": 0.0074}}}, "ground_state": {"method": "r²SCAN", "program": "dft", "energy_above_hull_meV_per_atom": 0, "magnetic_order": "none"}, "notes_on_the_results": {"notes": ["At Ac, Tl and H, a coarser mesh of k-points may change the gradient by up to a quarter, or by 0.04 × 10²¹ V/m² where it is small."]}, "run_times": {"this_property": ["r²SCAN single point with electric field gradients (8 atoms, 2,250 k-points): 11 s on 16 vCPUs (AMD EPYC).", "r²SCAN single point with electric field gradients (8 atoms, 980 k-points): 31 s on 4 vCPUs (Intel Xeon).", "Together these used 5.0 vCPU-minutes."]}}